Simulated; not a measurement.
{"formula": "HfTa2NbC4", "space_group": "P2/m", "property": "relaxed structure and formation energy", "method": {"name": "r²SCAN", "program": "dft", "known_error": "On alloys and other crystals with few anions or none in our tests, it missed measured formation enthalpies by 0.05 eV per atom and volumes by 1.5% on average. Its competing phases and elements may have used any of our builds. Put on one zero, their energies agreed within 0.13 meV per atom in nine of ten, but about one magnetic run in fifty ended in another state."}, "notes": ["A learned potential took the relaxation's first steps, and DFT finished it. No distortion of lower symmetry was looked for, except any that an order of spins or orbitals brings, so the crystal may be unstable against one.", "The values with spin–orbit coupling rest on a further run, with no atom moved. All the others leave it out.", "The hull is built from a list of measured and predicted phases of these elements, in the same method. Most of those were relaxed by a learned potential and then loosely by DFT, which in a few left the potential's cell as it was.", "In our tests the cohesive energies of 22 transition metals missed by 0.4 eV per atom on average, and a compound carries its elements' errors in proportion.", "The states at the Fermi level are averaged over about 0.1 eV.", "A label such as Ta1 counts that element's sites, in the structure's order.", "Our list of phases has no other structure of this formula, so none was compared."], "structure": {"cell": {"a": 5.52, "b": 3.184, "c": 5.522, "beta": 109.38}, "sites": [["Hf", "1a", 0, 0, 0], ["Ta", "1f", 0, 0.5, 0.5], ["Ta", "1g", 0.5, 0, 0.5], ["Nb", "1e", 0.5, 0.5, 0], ["C", "2m", 0.2498, 0, 0.7439], ["C", "2n", 0.2544, 0.5, 0.2577]], "relaxed_in": "r²SCAN", "before_relaxation": {"source": "a calculated one from the Alexandria database", "space_group": "P2/m", "cell": {"a": 5.544, "b": 3.198, "c": 5.548, "beta": 109.62}, "sites": [["Hf", "1a", 0, 0, 0], ["Ta", "1f", 0, 0.5, 0.5], ["Ta", "1g", 0.5, 0, 0.5], ["Nb", "1e", 0.5, 0.5, 0], ["C", "2m", 0.2491, 0, 0.7434], ["C", "2n", 0.2538, 0.5, 0.2575]]}}, "values": {"formation_energy_eV_per_atom": -0.798, "energy_above_hull_meV_per_atom": 11, "cohesive_energy_eV_per_atom": 8.19, "band_gap_eV": 0.0, "states_at_fermi_level_per_eV_per_atom": 0.3, "unenhanced_sommerfeld_coefficient_mJ_per_K2_per_mol_of_atoms": 0.7, "density_g_per_cm3": 12.36, "volume_Å3_per_atom": 11.44, "magnetic_order": "none", "formation_energy_with_spin_orbit_eV_per_atom": -0.793, "band_gap_with_spin_orbit_eV": 0.0, "states_at_fermi_level_with_spin_orbit_per_eV_per_atom": 0.3, "dimensions_of_bonding": 3, "is_polar": false, "nearest_neighbours_Å": {"Ta–C": 2.23, "Nb–C": 2.27, "Hf–C": 2.28}, "neighbours": {"Hf": "6 C at 2.28 Å, 2 Hf at 3.18 Å, 4 Nb at 3.19 Å and 6 Ta at 3.19 Å [HfC₆ octahedron]", "Ta1": "6 C at 2.24 Å, 6 Ta (2 at 3.18 and 4 at 3.19 Å), 4 Hf at 3.19 Å and 2 Nb at 3.19 Å [TaC₆ octahedron]", "Ta2": "6 C at 2.23 Å, 6 Ta (2 at 3.18 and 4 at 3.19 Å), 4 Nb at 3.19 Å and 2 Hf at 3.19 Å [TaC₆ octahedron]", "Nb": "6 C at 2.27 Å, 2 Nb at 3.18 Å, 4 Hf at 3.19 Å and 6 Ta at 3.19 Å [NbC₆ octahedron]", "C1": "3 Ta (1 at 2.23 and 2 at 2.24 Å), 2 Nb at 2.27 Å and 1 Hf at 2.28 Å", "C2": "3 Ta (2 at 2.23 and 1 at 2.24 Å), 1 Nb at 2.27 Å and 2 Hf at 2.28 Å"}, "lowest_mixture_of_other_formulas": [{"formula": "HfTaC2", "space_group": "R-3m", "share_of_atoms": 0.5, "formation_energy_eV_per_atom": -0.931, "structure_is_from": "the Materials Project"}, {"formula": "TaNbC2", "space_group": "P6_3/mmc", "share_of_atoms": 0.5, "formation_energy_eV_per_atom": -0.686, "structure_is_from": "our own calculations"}], "energy_above_that_mixture_meV_per_atom": 11}, "notes_on_the_results": {"notes": ["Through its 6 C, Hf shares edges with 2 Hf, 6 Ta and 4 Nb, and corners with 6 Ta. Through its 6 C, Ta1 shares edges with 4 Hf, 6 Ta and 2 Nb, and corners with 6 Nb. Through its 6 C, Ta2 shares edges with 2 Hf, 6 Ta and 4 Nb, and corners with 6 Hf. Through its 6 C, Nb shares edges with 4 Hf, 6 Ta and 2 Nb, and corners with 6 Ta.", "The formation energy is relative to hcp Hf, bcc Ta, bcc Nb and graphite.", "No lower state came from starting with parallel or opposed spins."]}, "run_times": {"relaxation_and_ground_state": ["The learned potential PET-MAD, first guess at the structure, which DFT may not use (8 atoms): 13 s on 4 vCPUs (AMD EPYC).", "r²SCAN single point, 8 runs (8 atoms): from 10 s (96 k-points, spin-polarised) to 20 s (336 k-points, spin-polarised, light settings) on 4 vCPUs (AMD EPYC), summing to 1.8 min.", "r²SCAN single point, 6 runs: from 7 s (16 atoms, 189 k-points, spin-polarised, light settings) to 12 s (16 atoms, 168 k-points, spin-polarised, light settings) on 16 vCPUs (AMD EPYC), summing to 63 s.", "r²SCAN relaxation, 2 runs (8 atoms): 8 s (384 k-points, 5 steps) and 14 s (1,008 k-points, 4 steps) on 16 vCPUs (AMD EPYC).", "r²SCAN single point with band energies (8 atoms, 432 k-points, bands at 690 k-points): 14 s on 16 vCPUs (AMD EPYC).", "r²SCAN single point with density of states (8 atoms, 250 k-points, 2,000-point k-mesh for the density of states): 11 s on 16 vCPUs (AMD EPYC).", "r²SCAN+SOC single point with density of states (8 atoms, 250 k-points, 2,000-point k-mesh for the density of states): 33 s on 16 vCPUs (AMD EPYC).", "Together these used 46 vCPU-minutes."]}}